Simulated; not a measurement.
{"formula": "Cs2RbBiF6", "space_group": "Fm-3m", "property": "surface energy and band edges", "of": {"face": "(1 0 0)", "termination": "half a plane of Cs, with F at 0.20 Å beneath it as cut"}, "method": {"name": "r²SCAN on a slab, with HSE06 for the band edges that are marked so", "program": "dft", "known_error": "In our tests on ten faces, ionisation energies were on average 0.4 eV off in HSE06 and 0.8 in r²SCAN, and up to 1.1 and 1.7 too low (MgO), and seven faces' affinities 0.3 and 0.4 eV off on average, and up to 0.9 and 1.2; the surface energy is untested."}, "notes": ["The cut leaves half of one plane on each side, and a face that ends in a whole plane can have very different values.", "The cut breaks 24.9 Cs–F (3.47 Å) and 4.2 Rb–F (2.65 Å) bonds per nm², for the two new faces together.", "The slab is bare and stoichiometric. A learned potential (PET-OMat) chose its cut and starting positions, from which r²SCAN relaxed it, with its middle held. A reconstruction may have been missed.", "The remaining notes are on the crystal's structure and ground state.", "A real form can lie above another if it is made at high pressure or temperature. DFT can also misrank two forms, as r²SCAN puts rutile above anatase, and hcp Co above bcc.", "Without spin–orbit coupling, the gap in r²SCAN of a compound of Pb, Bi or Po can be far wider than the real one, as it is in PbTe and Bi₂Te₃.", "With spin–orbit coupling a gap in r²SCAN is usually too narrow, so it needn't be nearer the real one than the gap without."], "caution": "Some of these results are doubtful; see the notes after them.", "structure": {"cell": {"a": 9.813}, "sites": [["Cs", "8c", 0.25, 0.25, 0.25], ["Rb", "4a", 0, 0, 0], ["Bi", "4b", 0.5, 0.5, 0.5], ["F", "24e", 0.2703, 0, 0]], "relaxed_in": "r²SCAN", "starting_structure": "a measured one from the Crystallography Open Database", "slab": {"atoms": 50, "thickness_A": 24.5, "surface_cell": {"a": 6.94, "b": 6.94, "gamma": 90.0}}}, "values": {"surface_energy_J_per_m2": null, "ionisation_energy_eV": 4.96, "electron_affinity_eV": -0.29, "ionisation_energy_hse06_eV": 5.65, "electron_affinity_hse06_eV": -0.45, "tensile_surface_stress_averaged_over_directions_N_per_m": 0.0, "outer_atoms_move_out_from_slab_middle_A": {"Cs": -0.68}}, "ground_state": {"method": "r²SCAN", "program": "dft", "energy_above_hull_meV_per_atom": 19, "magnetic_order": "none"}, "notes_on_the_results": {"notes": ["Relaxed in a learned potential, the crystal would itself distort in this face's cell. That may have lowered the surface energy by up to 0.12 J/m², so it isn't given as a value. The slab's free planes may have distorted too, so its other values are less sure.", "The slab's lowest empty level lies 0.8 eV below the crystal's conduction band. It isn't counted as a state of the face, since it is bound by under 0.7 eV, if at all, and so probably spreads into the vacuum.", "The values leave out spin–orbit coupling, which takes the crystal's gap from 5.25 to 4.47 eV, and can move both band edges.", "Another cut of this face, which the learned potential puts about as low or lower, wasn't calculated to the end or failed a check.", "The remaining notes are on the crystal's structure and ground state.", "The crystal lies 19 meV per atom above another structure of this formula, one from Alexandria in space group P2_1/c."]}, "run_times": {"this_property": ["The learned potential PET-OMat, first guess at the structure, which DFT may not use (10 atoms): 9 s on 4 vCPUs (AMD EPYC).", "The learned potential PET-OMat, screening and relaxations of candidate slabs, 3 runs (at most 128 atoms): from 50 s (1 face) to 11 min (7 faces) on 16 vCPUs, summing to 17 min.", "r²SCAN single point, 11 runs: from 8 s (10 atoms, 45 k-points) to 55 s (50 atoms, 9 k-points, cell with vacuum) on 4 vCPUs (Intel Xeon), summing to 5.6 min.", "r²SCAN single point, 3 runs (cell with vacuum): from 12 s (50 atoms, 9 k-points) to 32 s (60 atoms, 6 k-points) on 16 vCPUs (Intel Xeon), summing to 69 s.", "r²SCAN relaxation in a fixed cell, 7 runs (cell with vacuum): from 18 s (30 atoms, 9 k-points, 4 steps) to 70 s (60 atoms, 6 k-points, 6 steps) on 16 vCPUs (Intel Xeon), summing to 4.0 min.", "r²SCAN single point with band energies, 3 runs (50 atoms, 9 k-points, cell with vacuum): from 30 s (bands at 16 k-points) to 64 s (bands at 14 k-points) on 16 vCPUs (Intel Xeon), summing to 2.2 min.", "r²SCAN single point with band energies (10 atoms, 3×3×3 k-mesh, bands at 1 k-point): 5 s on 4 vCPUs (Intel Xeon).", "HSE06 single point with band energies (10 atoms, 3×3×3 k-mesh, bands at 2 k-points): 10 s on 16 vCPUs (Intel Xeon).", "HSE06 single point, 3 runs (30 atoms, 4 k-points, cell with vacuum): 17 to 62 s each on 16 vCPUs, summing to 98 s.", "Together these used 7.3 vCPU-hours.", "These runs were for 4 cuts of its faces together."]}}